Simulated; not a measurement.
{"material": "amorphous Si₈₇P₁₃ oxide", "family": "silicate glasses and oxynitrides", "design": {"base": "Si", "second": "P", "second_percent": 13, "third": null, "third_percent": 0, "fourth": null, "fourth_percent": 0, "nitrogen": 0}, "nominal_atomic_percent": {"O": 67.37, "P": 4.24, "Si": 28.38}, "method": "One cell of this glass, which learned potentials quenched from the melt and DFT then relaxed. One cell's values scatter about the glass's. Springs kept the hot anions from pairing. So fast a quench leaves more disorder than a real glass has, and the composition may really crystallise or unmix. VASP then calculated the cells in r²SCAN+rVV10 at one k-point, without spin. A cell counts as relaxed if no force is over 0.15 eV/Å. A learned potential proposes how the ions follow a strain or a field, and directions in which it slides are pinned. That can leave one cell's modulus a fifth too high. The moduli are Voigt's averages, an upper bound. Neighbours are counted within 1.32 times the cation's usual distance to its three nearest anions, and their means are over the cations. The mean bond length averages each kind of bond's median. The formation energy is from the elements' crystals and molecules, whose runs had their own cutoff and k-meshes, with no correction. The electrons' responses are plain r²SCAN's. The spectrum is of independent electrons on a finer mesh, with the empty bands raised by HSE06's shift. Tauc's line is fitted where α is 30,000 to 200,000 per cm, and no gap is given where it ends well below the cells' lowest transitions. The index is at 633 nm, from ε∞ in a finite field, with that spectrum's dispersion.", "check_against_measurements": {"summary": "Against measurements on dense films and bulk glasses of oxides and oxynitrides, this method's mean error, and its root-mean-square error in a change, were: density 1% low and 5% (45 cases); Young's modulus 18% low and 21% (29 cases); index 1% high and 3% (34 cases); dielectric constant κ 3% low and 37% (76 cases); Tauc gap 13% low and 23% (31 cases, and 1 with no value). Over amorphous materials of all sorts, they were 1% high and 2% for 50 bond lengths, and 1% high and 13% for 53 coordination numbers. No formation energy or thermal conductivity was compared.", "properties": {"density": {"bar": "met", "least_change_taken_as_resolved": "12%"}, "Young's modulus": {"bar": "missed, with an error in a change of 21% (23% among films), against a bar of 11% and 64% for predicting no change", "least_change_taken_as_resolved": "26%"}, "refractive index": {"bar": "missed, with an error in a change of 4.1% among films, against a bar of 3.5% and 19% for predicting no change", "least_change_taken_as_resolved": "7%"}, "dielectric constant κ": {"bar": "missed, with an error in a change of 37% (45% among films), against a bar of 15% and 90% for predicting no change", "least_change_taken_as_resolved": "57%"}, "Tauc gap": {"bar": "missed, with an error in a change of 23%, against a bar of 9% and 39% for predicting no change", "least_change_taken_as_resolved": "26%"}, "mean bond length": {"bar": "missed, with an error in a change of 2.7% among films, against a bar of 2% and 22% for predicting no change", "least_change_taken_as_resolved": "4%"}, "mean coordination number": {"bar": "missed, with an error in a change of 13% (15% among films), against a bar of 10% and 69% for predicting no change", "least_change_taken_as_resolved": "17%"}}}, "atoms_in_the_cell": {"O": 66, "P": 4, "Si": 28}, "density_g_per_cm3": 2.298, "youngs_modulus_gpa": 63.112, "mean_coordination": 4.031, "mean_bond_length_angstrom": 1.614, "formation_energy_ev_per_atom": -2.865, "static_dielectric_constant": 3.945, "refractive_index": 1.478, "tauc_gap_ev": 8.043, "bulk_modulus_gpa": 32.274, "shear_modulus_gpa": 26.877, "electronic_dielectric_constant": 2.163, "hse06_gap_between_levels_at_gamma_ev": 6.225, "failures": [], "structure_from_the_learned_potential": {"cubic_cell_side_angstrom": 11.31, "positions_angstrom": {"O": [[1.424, 9.073, 8.215], [2.324, 6.989, 2.773], [0.465, 6.169, 0.121], [10.799, 9.729, 6.403], [5.084, 6.406, 7.232], [9.992, 0.357, 8.329], [4.045, 3.125, 3.245], [5.913, 6.702, 9.729], [0.443, 1.855, 9.815], [9.27, 8.043, 5.389], [1.262, 6.536, 8.854], [0.014, 7.385, 6.711], [7.519, 8.742, 1.084], [8.75, 11.119, 6.12], [8.173, 7.153, 3.02], [1.08, 5.686, 4.646], [0.008, 4.385, 9.747], [5.405, 8.974, 2.626], [4.624, 5.169, 0.272], [9.515, 4.894, 6.458], [6.235, 8.653, 7.912], [2.032, 11.27, 9.324], [10.088, 2.301, 5.773], [4.527, 7.097, 4.735], [6.616, 4.209, 10.223], [9.938, 3.033, 8.17], [2.714, 7.444, 6.739], [3.975, 9.694, 8.631], [0.285, 8.425, 4.363], [1.417, 0.536, 0.533], [6.991, 4.313, 7.073], [5.813, 2.437, 8.257], [6.259, 1.913, 3.435], [1.786, 1.741, 2.591], [8.263, 2.187, 1.663], [10.955, 2.078, 1.427], [2.725, 10.914, 6.693], [9.418, 6.951, 0.754], [8.721, 1.208, 3.961], [7.571, 6.068, 5.233], [2.524, 4.874, 10.362], [3.015, 3.289, 1.0], [6.944, 6.159, 0.807], [6.273, 10.96, 9.081], [7.236, 11.024, 2.44], [3.171, 5.042, 6.029], [1.954, 3.202, 4.549], [7.741, 6.571, 7.8], [0.068, 11.163, 2.61], [6.722, 8.521, 4.767], [0.665, 4.033, 6.658], [5.332, 10.917, 6.716], [4.102, 0.871, 4.695], [9.13, 9.508, 8.537], [11.158, 6.24, 2.62], [5.878, 10.533, 0.35], [1.63, 4.57, 2.486], [4.244, 3.143, 10.164], [6.38, 1.636, 10.717], [8.331, 11.121, 10.603], [7.501, 1.951, 6.236], [10.925, 10.638, 10.459], [9.863, 4.417, 1.257], [5.21, 2.977, 5.662], [4.176, 9.602, 4.84], [9.439, 2.699, 10.694]], "P": [[3.56, 4.089, 11.196], [1.321, 5.996, 3.12], [0.67, 0.946, 1.874], [10.811, 8.385, 5.578]], "Si": [[10.61, 2.952, 9.607], [5.173, 8.519, 4.205], [8.802, 1.328, 5.546], [6.233, 7.069, 8.17], [6.464, 9.811, 1.693], [0.859, 0.389, 10.329], [10.557, 5.889, 1.156], [4.898, 2.22, 4.258], [7.596, 1.248, 2.832], [4.04, 10.941, 5.714], [9.64, 10.458, 7.266], [9.586, 2.837, 0.994], [6.346, 2.889, 6.795], [10.414, 3.57, 6.732], [5.83, 2.844, 9.811], [5.455, 10.042, 8.073], [7.952, 7.483, 4.575], [9.546, 10.708, 9.621], [2.523, 10.254, 8.178], [3.891, 6.501, 6.128], [1.052, 5.528, 10.084], [6.716, 0.061, 10.552], [8.017, 5.453, 6.652], [2.444, 3.195, 2.936], [7.988, 7.248, 1.422], [6.075, 5.594, 10.893], [1.743, 4.449, 5.506], [1.37, 7.576, 7.624]]}}, "structure_relaxed_by_dft": {"cubic_cell_side_angstrom": 11.241, "positions_angstrom": {"O": [[1.454, 9.098, 8.2], [2.385, 6.853, 2.936], [0.536, 6.083, 0.156], [10.776, 9.729, 6.318], [5.059, 6.316, 7.23], [9.999, 0.346, 8.298], [4.014, 3.161, 3.163], [5.848, 6.705, 9.716], [0.427, 1.946, 9.805], [9.267, 8.021, 5.318], [1.307, 6.556, 8.819], [0.041, 7.4, 6.696], [7.501, 8.666, 1.075], [8.623, 10.986, 6.181], [8.169, 7.046, 2.995], [0.951, 5.6, 4.69], [11.13, 4.466, 9.587], [5.328, 8.86, 2.528], [4.503, 5.13, 0.247], [9.477, 4.864, 6.41], [6.201, 8.588, 7.806], [2.06, 0.109, 9.211], [9.935, 2.241, 5.723], [4.551, 7.031, 4.732], [6.512, 4.185, 10.158], [9.779, 2.967, 8.123], [2.749, 7.484, 6.712], [4.015, 9.757, 8.58], [0.381, 8.388, 4.345], [1.51, 0.599, 0.529], [6.985, 4.244, 7.027], [5.692, 2.428, 8.201], [6.232, 1.974, 3.418], [1.741, 1.72, 2.641], [8.221, 2.189, 1.702], [10.887, 2.001, 1.401], [2.723, 10.885, 6.604], [9.361, 6.853, 0.691], [8.608, 1.014, 3.948], [7.517, 6.084, 5.251], [2.457, 4.718, 10.187], [2.853, 3.315, 1.011], [6.86, 6.086, 0.843], [6.401, 10.917, 8.903], [7.055, 10.985, 2.328], [3.091, 5.045, 6.069], [1.993, 3.184, 4.553], [7.71, 6.495, 7.831], [0.109, 11.012, 2.525], [6.704, 8.514, 4.651], [0.639, 3.897, 6.665], [5.333, 10.851, 6.577], [4.08, 0.887, 4.594], [9.188, 9.397, 8.538], [11.099, 6.32, 2.626], [5.837, 10.366, 0.198], [1.488, 4.532, 2.525], [4.193, 3.008, 10.204], [6.385, 1.591, 10.633], [8.348, 11.033, 10.571], [7.344, 1.862, 6.162], [10.953, 10.619, 10.436], [9.872, 4.38, 1.354], [5.115, 3.018, 5.617], [4.13, 9.538, 4.734], [9.339, 2.748, 10.662]], "P": [[3.467, 4.023, 11.118], [1.275, 5.954, 3.189], [0.698, 0.909, 1.854], [10.799, 8.367, 5.529]], "Si": [[10.483, 2.994, 9.55], [5.136, 8.447, 4.125], [8.665, 1.233, 5.525], [6.197, 7.019, 8.151], [6.377, 9.71, 1.596], [0.915, 0.48, 10.267], [10.533, 5.858, 1.176], [4.848, 2.262, 4.2], [7.51, 1.22, 2.807], [4.018, 10.883, 5.602], [9.622, 10.371, 7.257], [9.542, 2.822, 1.029], [6.254, 2.865, 6.743], [10.301, 3.493, 6.693], [5.77, 2.793, 9.763], [5.488, 10.017, 7.954], [7.932, 7.458, 4.531], [9.575, 10.627, 9.603], [2.553, 10.283, 8.115], [3.879, 6.47, 6.117], [1.029, 5.498, 9.987], [6.735, 0.023, 10.424], [7.981, 5.42, 6.64], [2.398, 3.195, 2.907], [7.951, 7.164, 1.404], [5.98, 5.562, 10.85], [1.7, 4.393, 5.532], [1.404, 7.604, 7.598]]}}, "run_times": ["melt and quench on the learned potential PET-MAD-S 1.6 (with VASP's single points, to correct its pressure), 5 runs (98 atoms): 4,792 to 5,296 s each on 4 vCPUs (AMD EPYC).", "r²SCAN+rVV10 relaxation in VASP, 6 runs (98 atoms): 264 to 710 s each on 16 vCPUs (AMD EPYC, Intel Xeon).", "r²SCAN response to a field in VASP, 4 runs (98 atoms): 665 to 1,193 s each on 16 vCPUs (AMD EPYC, Intel Xeon).", "r²SCAN response to a field in VASP (again, by damped steps, as the Born charges had missed their sum rule), 2 runs (98 atoms): 2,846 to 2,872 s each on 16 vCPUs (AMD EPYC).", "r²SCAN+rVV10 force constants in VASP, 4 runs (98 atoms): 394 to 978 s each on 16 vCPUs (AMD EPYC, Intel Xeon).", "r²SCAN+rVV10 elastic constants in VASP, 6 runs (98 atoms): 728 to 1,284 s each on 16 vCPUs (AMD EPYC, Intel Xeon).", "HSE06 levels in VASP, 4 runs (98 atoms): 125 to 171 s each on 16 vCPUs (AMD EPYC, Intel Xeon).", "r²SCAN optical spectrum in VASP, 4 runs (98 atoms): 381 to 1,085 s each on 16 vCPUs (AMD EPYC).", "melt and quench on the learned potential PET-MAD-S 1.6 (98 atoms): 2,750 s on 4 vCPUs (Intel Xeon)."]}